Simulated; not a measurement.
{"property": "capture of carriers at a defect's level", "host": "α-Al₂O₃", "formula": "Al2O3", "space_group": "R-3c", "defect": "Cl on a site of O next to a vacancy of Al", "symbol": "Cl_O–v_Al", "level": "(-1/-2)", "series": ["Capture at the levels of Cl_O–v_Al in α-Al₂O₃", "Capture at the (-1/-2) level of Cl_O in α-Al₂O₃, alone and with a neighbouring defect", "Capture at the (-1/-2) level of v_Al in α-Al₂O₃, alone and with a neighbouring defect"], "method": "Every value is calculated by DFT, and not measured, in our plane-wave PAW DFT code. Each is under its method's name: the screened hybrid HSE06; DD-r²SCAN, which is r²SCAN with a share of 1/ε∞ = 0.322 of unscreened exact exchange; the middle-range hybrid HISS; or plain r²SCAN, whose gap is too narrow. The cell has 190 sites, on r²SCAN's lattice, with one mean-value k-point and smooth cutoffs centred on 510 eV (HSE06 and HISS) and 540 eV (DD-r²SCAN and r²SCAN). Each charge's start came from a search of many sites, shapes and spins in r²SCAN and HSE06, on an earlier build. HSE06 relaxed those starts. To find two states that a downhill path joins, one charge's structure is then given the other charge and relaxed. Each method relaxed both states at those spins, and followed each along the line through the minima, with closed shells kept unpolarised. Lower electronic states were searched for at both minima's structures, and not at the other points. The points take a looser SCF tolerance than the default, which moved a test's energy by under 0.2 meV. Where the carrier leaves its orbital on the defect, the difference of the two curves is extended as a straight line. Levels have Kumagai and Oba's correction (Phys. Rev. B 89, 195205), and count from that method's own band edges. The ions beyond the cell are added, as a second vibration that a point charge displaces, to the relaxation energies, Huang–Rhys factors, light, barriers and cross-sections. Cross-sections follow Alkauskas, Yan and Van de Walle (Phys. Rev. B 90, 075202), on each method's anharmonic curves. All take HSE06's electron–phonon coupling with the bands within 26 meV of the edge, uncorrected for the cell's charge, and a point charge's Sommerfeld factor at HSE06's harmonic mean mass. That analysis is by our own code. There is no spin–orbit coupling, dispersion term, vibrational entropy or narrowing of the gap by vibrations.", "lab_check": {"result": "This kind missed most of the marks that were set before it was compared with measurements. Only its levels passed. The figures are HSE06's, mostly for Si, Ge and GaN, and no gate oxide or silicon nitride was checked.", "levels": "Passed in HSE06 and DD-r²SCAN, and missed in the other two. 55 of 57 were found, and missed by 0.13 eV on average (10% of the gap), and by up to 0.67. DD-r²SCAN's missed by 0.13, HISS's by 0.18 and r²SCAN's by 0.28. Differences within a host missed by 0.14 eV, which is 90% of their mean size, though those over 0.2 eV had the right sign in 93% of pairs. The only three in oxides (Ga₂O₃ and ZnO) were all about 0.4 eV too shallow (34 to 71% of their depth). HSE06's gaps of GaN and AlN are 8% too narrow, and the other hybrids' 5 to 16% too wide. Oxides' gaps may be further off.", "relaxation_energies": "Missed. 20 were too large by 0.17 eV on average (53% of the measured mean), as an offset and not a factor, and the other hybrids' were larger still. In GaN about 0.07 eV of that comes from how the measured ones are defined. Changes within a host were good to 28%, and those over 0.1 eV had the right sign in 96% of pairs. Ten phonon energies were 37% too low, largely as they leave out the ions beyond the cell.", "light": "Missed. All 16 energies were too low, by 0.45 eV on average (17%; DD-r²SCAN's missed by 12% and HISS's by 11%) and by up to 1.3 in ZnO, though changes over 0.2 eV within a host all had the right sign. Ten widths in GaN were within 11% on average, but their order was unreliable.", "cross_sections": "Missed badly. 30 of 44 got a value. The 16 that release under three times their relaxation energy were off by a median factor of 10, and by up to 10⁵. The other 14 were off by a median factor of about 6,000, and by up to 10¹⁰ or more, nearly all too low, as were all 7 at attractive centres.", "barriers": "Missed. The cross-sections' own had a value for only 11, which missed by 0.02 eV on average, or as much as their size. Of the 16 classical barriers on the curves, 8 were under 0.1 eV, and the rest were 0.12 to 2.3 eV. So a high barrier or a small cross-section here doesn't show that the real capture is slow."}, "known_error": "A random sample, of 69 levels of 25 defects, was repeated in HSE06 in a cell about twice as large, at one k-point. In gaps over 2 eV the levels moved by 0.3% of the gap on average, the relaxation energies by 1.5% of their mean and the barriers by 5% of theirs. In narrower gaps those were 1.3%, 7% and 27%, the last mostly in a few cases. Cross-sections typically moved under twofold, but at worst by over 10⁵ (in Ge). By the later, fuller set of those repeats, about one in nine distances between the minima, and one in seven Huang–Rhys factors, moved by 10% or more. Searching 26 crossings in all coordinates changed their barriers by about 20% of their mean, and lowered 5 by over 0.1 eV. In a small cell, VASP's HSE06 repeated 172 sums of the two relaxation energies to 0.3% of their mean in the wider gaps, and to 0.5% in the narrower. In one more it ended in another electronic state, and was 55% higher. A barrier that rests on an extended curve is rough. Searching 61 defects again, with three times the random moves, found a lower state at 7 of their 183 stable charges (4%).", "definitions": "Q is the mass-weighted distance along the straight line from the higher charge's minimum (x = 0) to the lower's (x = 1). A charge's relaxation energy is its energy at the other's structure above its own minimum. Its phonon energy is from the cell's curvature along Q about that minimum, and its Huang–Rhys factor counts the phonons in its relaxation. A barrier on the curves is the least classical energy at which the two states meet, with the carrier at its band's edge. Tunnelling or a crossing off the line can make a real activation energy far lower, and a repulsive centre's field adds to it. Marcus's is (released − λ)²/4λ, for the mean relaxation energy λ, where the two are within twofold. A capture is inverted if it releases more than the final charge's relaxation energy. Light's energies are vertical ones, between the level and that band's edge. They're given where they lie in the gap and both charges keep the carrier on the defect, and don't show that it glows. A width is at half height, for a Gaussian. It takes one vibration along the line for all those in the cell, and so is narrower than they would give wherever soft and stiff ones both take part. A cross-section is for direct capture by many phonons alone, into one final structure, and is the coefficient over √(3kT/m), with the density-of-states mass. It leaves out capture through excited or hydrogen-like states, other vibrations, Auger capture and light, so a real one can be far larger. The carrier is taken to be in its band, though many oxides trap holes by themselves. A host's atom between the sites, with an empty site beside it, has sometimes just swung aside by about 1 Å, with its bonds whole. A small v is a vacancy.", "band_gap_eV": {"HSE06": 8.11, "DD-r²SCAN": 10.15, "HISS": 9.45, "r²SCAN": 7.15}, "level_above_valence_band_eV": {"HSE06": 2.06, "DD-r²SCAN": 3.15, "HISS": 2.6, "r²SCAN": 1.41}, "distance_between_the_minima_u½Å": {"HSE06": 1.43, "DD-r²SCAN": 1.52, "HISS": 1.52, "r²SCAN": 0.97}, "longest_move_of_an_atom_Å": {"HSE06": 0.14, "DD-r²SCAN": 0.15, "HISS": 0.15, "r²SCAN": 0.08}, "part_of_each_relaxation_energy_from_ions_beyond_the_cell_eV": 0.39, "states": [{"charge": -1, "net_spin_μB": 1, "structure_in_HSE06": "One Cl lies 0.44 Å from a 4-fold site of O, with 3 Al at 2.18 to 2.36 Å and 8 O at 2.64 to 2.79 Å. A 6-fold site of Al is empty, 1.46 Å from the Cl.", "relaxation_energy_eV": {"HSE06": 1.1, "DD-r²SCAN": 1.52, "HISS": 1.51, "r²SCAN": 0.69}, "phonon_energy_meV": {"HSE06": 61, "DD-r²SCAN": 64, "HISS": 64, "r²SCAN": 53}, "Huang_Rhys_factor": {"HSE06": 15.0, "DD-r²SCAN": 21.0, "HISS": 21.0, "r²SCAN": 9.3}}, {"charge": -2, "net_spin_μB": 0, "structure_in_HSE06": "One Cl lies 0.38 Å from a 4-fold site of O, with 3 Al at 2.17 to 2.31 Å and 7 O at 2.69 to 2.78 Å. A 6-fold site of Al is empty, 1.51 Å from the Cl.", "relaxation_energy_eV": {"HSE06": 1.46, "DD-r²SCAN": 1.62, "HISS": 1.62, "r²SCAN": 0.87}, "phonon_energy_meV": {"HSE06": 68, "DD-r²SCAN": 69, "HISS": 69, "r²SCAN": 66}, "Huang_Rhys_factor": {"HSE06": 19.0, "DD-r²SCAN": 21.0, "HISS": 21.0, "r²SCAN": 11.0}}], "electron_capture": {"reaction": "Cl_O–v_Al(-1) + e⁻ → Cl_O–v_Al(-2)", "centre": "repulsive", "energy_released_eV": {"HSE06": 6.05, "DD-r²SCAN": 7.0, "HISS": 6.85, "r²SCAN": 5.74}, "barrier_rests_on_an_extended_curve_in": "r²SCAN", "barrier_on_the_curves_eV": {"HSE06": "over 2.5", "DD-r²SCAN": "over 2.5", "HISS": "over 2.5", "r²SCAN": "over 2.5"}, "Marcus's_barrier_eV": {"HSE06": "over 2.5", "DD-r²SCAN": "over 2.5", "HISS": "over 2.5", "r²SCAN": "over 2.5"}, "emitted_light_eV": {"HSE06": 4.6, "DD-r²SCAN": 5.38, "HISS": 5.22, "r²SCAN": 4.87}, "its_width_at_0_K_eV": {"HSE06": 0.8, "DD-r²SCAN": 0.83, "HISS": 0.83, "r²SCAN": 0.66}, "absorbed_light_that_frees_the_carrier_eV": {"HSE06": 7.15, "DD-r²SCAN": 8.52, "HISS": 8.35, "r²SCAN": 6.43}, "doubts_on_the_cross_section": "In HSE06 the capture releases over three times its relaxation energy, where one vibration gives far too little, and other routes usually take over.", "direct_multiphonon_cross_section_at_300_K_cm²": {"HSE06": "under 1e-24", "DD-r²SCAN": "under 1e-24", "HISS": "under 1e-24", "r²SCAN": "under 1e-24"}, "in_HSE06": {"coupling_eV_per_u½Å": 0.0087, "coupling_taken_at": "Cl_O–v_Al(-2)", "Sommerfeld_factor_at_300_K": 0.011}}, "hole_capture": {"reaction": "Cl_O–v_Al(-2) + h⁺ → Cl_O–v_Al(-1)", "centre": "attractive", "energy_released_eV": {"HSE06": 2.06, "DD-r²SCAN": 3.15, "HISS": 2.6, "r²SCAN": 1.41}, "barrier_rests_on_an_extended_curve_in": "HSE06, DD-r²SCAN and HISS", "barrier_on_the_curves_eV": {"HSE06": "0.2 to 0.4, by where the extension begins"}, "Marcus's_barrier_eV": {"HSE06": 0.12, "DD-r²SCAN": 0.39, "HISS": 0.17, "r²SCAN": 0.13}, "emitted_light_eV": {"HSE06": 0.96, "DD-r²SCAN": 1.63, "HISS": 1.09, "r²SCAN": 0.72}, "its_width_at_0_K_eV": {"HSE06": 0.55, "DD-r²SCAN": 0.76, "HISS": 0.74, "r²SCAN": 0.55}, "absorbed_light_that_frees_the_carrier_eV": {"HSE06": 3.52, "DD-r²SCAN": 4.77, "HISS": 4.22, "r²SCAN": 2.28}, "doubts_on_the_cross_section": "An attractive centre often captures much faster through its hydrogen-like states.", "direct_multiphonon_cross_section_at_300_K_cm²": {"DD-r²SCAN": 3.1e-18, "HISS": 2e-16, "r²SCAN": 2.6e-16}, "its_range_among_the_hybrids_in_decades": 1.8, "in_HSE06": {"coupling_eV_per_u½Å": 0.0088, "coupling_taken_at": "Cl_O–v_Al(-1)", "Sommerfeld_factor_at_300_K": 31.0}}, "agreement_between_methods": {"the_level_lies": {"in the gap's lower half": "HSE06, DD-r²SCAN, HISS and r²SCAN"}, "the_lower_barrier_on_the_curves_is": {"the hole's": "DD-r²SCAN, HISS and r²SCAN"}, "the_electron's_capture_is": {"inverted": "HSE06, DD-r²SCAN, HISS and r²SCAN"}, "the_hole's_capture_is": {"inverted": "HSE06, DD-r²SCAN, HISS and r²SCAN"}, "range_of_λ_among_the_hybrids_as_percent_of_its_mean": 20}, "atoms_in_HSE06": {"orbital_that_takes_the_carrier": "By Löwdin's projections at x = 0.5 and one k-point, which can make like atoms differ, it has 65% on O2 (mostly p), 10% on O6 (mostly p) and 8% on Cl1 (mostly p), and 3% on the half of the atoms that is furthest from the defect.", "bonds_and_near_distances_that_change_most_Å_from_-1_to_-2": ["O2–Al5 1.881 → 1.756", "O2–Al4 1.948 → 1.827", "Al5–O8 1.912 → 2.029", "Al4–O7 1.859 → 1.963", "O2–Al6 1.928 → 1.827", "O6–Al7 1.891 → 1.802", "O3–Cl1 3.529 → 3.592", "O2–Cl1 2.639 → 2.688", "O2–O3 2.942 → 2.981"], "shortest_distances_between_a_vacancy's_neighbours_Å": ["O–Cl 2.64 → 2.69 (2.87 in the perfect crystal)", "O–O 2.67 → 2.67 (2.53 in the perfect crystal)", "O–Cl 2.67 → 2.69 (2.73 in the perfect crystal)", "O–Cl 2.70 → 2.70 (2.62 in the perfect crystal)", "O–O 2.71 → 2.71 (2.53 in the perfect crystal)", "O–O 2.75 → 2.75 (2.53 in the perfect crystal)"], "columns": "atom | place at x = 0, in Å from the defect's middle | move to x = 1, in Å | moments at x = 0 and 1, in μB | Bader charges likewise", "nearest_atoms": ["Cl1 | 0.62 -0.02 -0.38 | 0.06 0.04 0.00 | 0.06 0.00 | -0.81 -0.86", "O1 | -1.65 1.53 -0.51 | 0.00 0.01 0.00 | 0.00 0.00 | -1.70 -1.70", "O2 | -1.43 -1.68 -0.49 | 0.02 0.01 -0.02 | 0.71 0.00 | -1.06 -1.70", "O3 | -2.14 0.00 1.82 | -0.01 0.01 0.02 | 0.01 0.00 | -1.70 -1.71", "O4 | 0.15 -1.37 1.87 | 0.00 0.02 0.00 | 0.00 0.00 | -1.70 -1.70", "Al1 | 1.82 -1.52 -1.40 | -0.02 0.00 0.00 | 0.00 0.00 | 2.57 2.57", "O5 | 0.18 1.38 1.89 | 0.00 0.01 0.00 | 0.00 0.00 | -1.70 -1.70", "Al2 | 1.71 1.46 1.00 | 0.01 0.00 0.00 | 0.00 0.00 | 2.58 2.58", "Al3 | 1.78 1.44 -1.83 | 0.01 -0.01 0.01 | 0.00 0.00 | 2.58 2.57", "Al4 | -0.57 -2.68 0.94 | -0.06 0.09 -0.08 | 0.01 0.00 | 2.59 2.59", "Al5 | -3.07 -1.33 -1.34 | 0.10 -0.02 0.08 | 0.01 0.00 | 2.59 2.59", "Al6 | -0.61 -2.79 -1.84 | -0.06 0.01 0.07 | 0.01 0.00 | 2.58 2.58", "O6 | -1.36 -3.98 -0.47 | 0.01 -0.11 -0.01 | 0.11 0.00 | -1.64 -1.72", "O7 | 0.31 -4.13 1.71 | -0.01 0.03 -0.01 | 0.00 0.00 | -1.73 -1.72", "O8 | -4.47 -1.36 -2.64 | 0.01 0.01 0.01 | 0.00 0.00 | -1.73 -1.73", "Al7 | -0.61 -5.50 -1.31 | 0.00 -0.01 0.01 | 0.01 0.00 | 2.58 2.58"]}, "curves_in_HSE06": {"columns": "x | Q in u½Å | the cell's energy in eV above its own minimum, of Cl_O–v_Al(-1) | of Cl_O–v_Al(-2). Brackets mark a point that the curve leaves out, as one charge's electrons are changing their state there or before it, and a dash one that wasn't obtained.", "points": ["-1.66 | -2.37 | 2.603 | 7.016", "-1.22 | -1.75 | 1.402 | 4.963", "-0.80 | -1.15 | 0.602 | 3.320", "-0.39 | -0.56 | 0.144 | 2.021", "0.00 | 0.00 | 0.000 | 1.061", "0.25 | 0.36 | 0.057 | 0.605", "0.50 | 0.71 | 0.222 | 0.273", "0.75 | 1.07 | 0.464 | 0.069", "1.00 | 1.43 | 0.704 | 0.000", "1.36 | 1.94 | (1.040) | 0.147", "1.72 | 2.45 | (1.582) | 0.610", "2.08 | 2.96 | – | 1.412", "2.44 | 3.49 | – | 2.615"]}, "host_crystal": {"primitive_cell_Å": ["-4.7596 0.0000 0.0000", "2.3798 -4.1219 0.0000", "-2.3798 1.3740 4.3321"], "supercell_matrix": [[-2, -3, -1], [0, 2, -1], [3, 0, -1]], "nearest_image_Å": 12.7, "means_over_directions_in_r²SCAN": {"optical_permittivity": 3.1, "static_permittivity": 10.1, "mean_longitudinal_optical_phonon_meV": 108}, "masses_of_one_band_and_valley_in_HSE06": {"electron": {"density_of_states": 0.38, "harmonic_mean": 0.38}, "hole": {"density_of_states": 2.1, "harmonic_mean": 0.9}}}, "run_times": ["HSE06 relaxation and search for lower electronic states in our DFT code, 3 runs (189 atoms): 19 to 24 s each on one H100.", "HSE06 in our DFT code: both charges' relaxations, the points of both curves, and the searches for lower electronic states (189 atoms): 190 s on one H100.", "HSE06 relaxation of the perfect supercell, and band edges in the primitive cell, in our DFT code (190 atoms): 22 s on one H200.", "HSE06 electron–phonon couplings with the band edges in our DFT code (189 atoms): 113 s on one H100.", "DD-r²SCAN in our DFT code: both charges' relaxations, the points of both curves, and the searches for lower electronic states (189 atoms): 190 s on one H100.", "DD-r²SCAN relaxation of the perfect supercell, and band edges in the primitive cell, in our DFT code (190 atoms): 14 s on one H200.", "HISS in our DFT code: both charges' relaxations, the points of both curves, and the searches for lower electronic states (189 atoms): 211 s on one H100.", "HISS relaxation of the perfect supercell, and band edges in the primitive cell, in our DFT code (190 atoms): 28 s on one H200.", "r²SCAN in our DFT code: both charges' relaxations, the points of both curves, and the searches for lower electronic states (189 atoms): 952 s on 32 vCPUs (AMD EPYC 9755).", "r²SCAN relaxation of the perfect supercell, and band edges in the primitive cell, in our DFT code (190 atoms): 12 s on 32 vCPUs (AMD EPYC)."]}